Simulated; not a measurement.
{"formula": "CsKLi4Sb2", "space_group": "Pmm2", "property": "electric field gradients and quadrupole couplings", "method": {"name": "r²SCAN+rVV10", "program": "dft", "known_error": "In our tests on 74 crystals, 83 quadrupole couplings of various elements lay typically 10% from the measured ones, and within 25% four times in five, though small ones can be far off."}, "notes": ["The gradients are for atoms at rest. Vzz is the tensor's principal value of largest size. A coupling is the size of eQVzz/h, for the isotope's tabulated quadrupole moment Q (Stone, IAEA, INDC(NDS)-0833, 2021). A site's number counts its element's sites in the structure's order.", "Spin–orbit coupling is left out, which can move the gradients at and beside Sb. In our tests it moved some heavy elements' by next to nothing, and Bi's in Bi₂Se₃ by over half.", "The remaining notes are on the crystal's structure and ground state.", "Without spin–orbit coupling, a narrow gap in r²SCAN+rVV10 of a compound of Sb, Te, Hg or Tl can be too wide as well as too narrow."], "caution": "Some of these results are doubtful; see the notes after them.", "structure": {"cell": {"a": 4.776, "b": 7.326, "c": 6.76}, "sites": [["Cs", "1a", 0, 0, 0], ["K", "1d", 0.5, 0.5, 0.2079], ["Li", "2g", 0, 0.1922, 0.5151], ["Li", "2h", 0.5, 0.3107, 0.6944], ["Sb", "1b", 0, 0.5, 0.7628], ["Sb", "1c", 0.5, 0, 0.4565]], "relaxed_in": "r²SCAN+rVV10", "starting_structure": "a calculated one from the Open Quantum Materials Database"}, "values": {"sites": {"Cs": {"Vzz_1e21_V_per_m2": -4.67, "asymmetry": 0.87, "isotope": "133Cs", "quadrupole_coupling_size_MHz": 0.388, "highest_NQR_line_MHz": 0.076}, "K": {"Vzz_1e21_V_per_m2": -0.92, "asymmetry": 0.37, "isotope": "39K", "quadrupole_coupling_size_MHz": 1.33, "highest_NQR_line_MHz": 0.682}, "Li1": {"Vzz_1e21_V_per_m2": 0.26, "asymmetry": 0.01, "isotope": "7Li", "quadrupole_coupling_size_MHz": 0.255, "highest_NQR_line_MHz": 0.128}, "Li2": {"Vzz_1e21_V_per_m2": 0.26, "asymmetry": 0.01, "isotope": "7Li", "quadrupole_coupling_size_MHz": 0.252, "highest_NQR_line_MHz": 0.126}, "Sb1": {"Vzz_1e21_V_per_m2": 11.0, "asymmetry": 0.19, "Vzz_axis": "along c", "isotope": "121Sb", "quadrupole_coupling_size_MHz": 144, "highest_NQR_line_MHz": 42.8}, "Sb2": {"Vzz_1e21_V_per_m2": -6.13, "asymmetry": 0.02, "Vzz_axis": "along a", "isotope": "121Sb", "quadrupole_coupling_size_MHz": 80.5, "highest_NQR_line_MHz": 24.1}}}, "ground_state": {"method": "r²SCAN+rVV10", "program": "dft", "energy_above_hull_meV_per_atom": 12, "magnetic_order": "none"}, "notes_on_the_results": {"notes": ["By Löwdin's projections, Sb1's p orbital along the axis of Vzz holds 1.56 electrons, and the two across it 1.58 each on average; Sb2's p orbital along the axis of Vzz holds 1.57 electrons, and the two across it 1.55 each on average. These counts move charge from anions to cations, so they compare only between sites with like neighbours, and to about 0.03 electron. In our tests an imbalance of under 0.2 electron followed the gradient poorly.", "Where the asymmetry is near 1, Vzz's sign and axis say little."]}, "run_times": {"this_property": ["r²SCAN+rVV10 single point with electric field gradients (8 atoms, 160 k-points): 27 s on 4 vCPUs (Intel Xeon).", "r²SCAN+rVV10 single point (8 atoms, 160 k-points): 35 s on 4 vCPUs (Intel Xeon).", "Together these used 4.1 vCPU-minutes."]}}